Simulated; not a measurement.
{"formula": "Ba2SrGa2Al3", "space_group": "P6_3/mmc", "property": "orbital make-up of the electronic states", "method": {"name": "r²SCAN, with Löwdin's projections of the states", "program": "our DFT code", "known_error": "In our tests on 61 crystals, our DFT code and VASP agreed within 0.05 eV on a centre and 1 point on a share nine times in ten, but another choice of orbitals often changes a share by 10 to 60% of itself, and typically moves a centre by 0.1 eV, or by 0.3 for an early metal's d and 0.7 for a metal's p."}, "notes": ["Our DFT code projects the states on free atoms' orbitals, made orthogonal by Löwdin's method, and our own script averages over energy, so counts and shares are approximate.", "A shell's centre is the mean energy of the middle 80% of its filled states, over all its element's atoms, and its marks are the means around their 10% and 90% points. Its count includes its share of the bonds, so a formally empty shell has one too.", "Energies are from the Fermi level, and states are counted down to −17 eV. A shell may have gaps between its marks, so its centre is a mean and needn't be a level. Weight in a distant band can pull a mark far out, and the centre too.", "Densities of states are of both spins, and are converged to about 5%, except beside narrow peaks and in dips. Those at the Fermi level are averaged over about 0.1 eV, so beside a steep edge they take in its tail.", "The rest of the states lies in shells that aren't named, such as most elements' outer s, or in no orbital, as between the atoms. Most metals' empty p shells aren't projected on, so their neighbours' counts and shares take in part of that weight.", "The empty d shells of Ba and Sr are projected on for the shares, and not for the counts.", "The d shells of Ba and Sr are wide enough to take in part of the neighbours' states, so their weight at the Fermi level can be too high.", "These states are calculated without spin–orbit coupling, which would split Ba 5p."], "values": {"filled_shells": {"Ba 5p": {"electrons_per_atom": 5.9, "centre_eV": -13.42, "lower_mark_eV": -13.7, "upper_mark_eV": -12.4}, "Ga 4s": {"electrons_per_atom": 1.4, "centre_eV": -5.46, "lower_mark_eV": -8.1, "upper_mark_eV": -2.7}, "Ga 4p": {"electrons_per_atom": 2.8, "centre_eV": -1.58, "lower_mark_eV": -5.5, "upper_mark_eV": -0.3}, "Al 3p": {"electrons_per_atom": 2.4, "centre_eV": -2.49, "lower_mark_eV": -7.4, "upper_mark_eV": -0.4}}, "states_at_the_fermi_level_per_eV_per_atom": 0.46, "mean_states_per_eV_per_atom_in_ranges_from_the_fermi_level": {"−1.5 to 0 eV": 0.65, "−0.3 to 0 eV": 0.64, "0 to 0.3 eV": 0.29, "0 to 1.5 eV": 0.39}, "shares_at_the_fermi_level_percent": {"Ba 5d": 30, "Al 3p": 29, "Ga 4p": 28, "Sr 4d": 4, "Ga 4s": 1, "the rest": 8}, "states_at_the_fermi_level_per_eV_per_atom_of_its_element": {"Ba 5d": 0.56, "Sr 4d": 0.16, "Ga 4s": 0.023, "Ga 4p": 0.52, "Al 3p": 0.35}}, "structure": {"cell": {"a": 5.844, "c": 14.948}, "sites": [["Ba", "4f", "1/3", "2/3", 0.1207], ["Sr", "2a", 0, 0, 0], ["Ga", "4f", "1/3", "2/3", 0.6101], ["Al", "6h", 0.8363, 0.6726, 0.25]], "relaxed_in": "r²SCAN", "starting_structure": "a calculated one, made by putting other elements into a structure from the Materials Project or the Crystallography Open Database and relaxing it with the learned potential PET-OMat"}, "ground_state": {"method": "r²SCAN", "program": "our DFT code", "energy_above_hull_meV_per_atom": 45, "magnetic_order": "none"}, "notes_on_the_results": {"notes": ["Within 1.5 eV of the Fermi level the density of states, per eV and atom and averaged over about 0.1 eV, is highest (0.92) at −0.70 eV. It stays above half of that from −1.28 to +0.03 eV. Within 1.5 eV of the Fermi level it is lowest (0.15) at +0.45 eV.", "The remaining notes are on the crystal's structure and ground state.", "Another structure of this formula, one from our own calculations in space group P6_3mc, lies 41 meV per atom below the crystal."]}, "run_times": {"this_property": ["Our DFT code, r²SCAN single point with density of states, 2 runs (16 atoms, 147 k-points, 845-point k-mesh for the density of states): 20 to 26 s each on 16 vCPUs (AMD EPYC).", "Of these, the runs added for the analysis of the shells (methods run: r²SCAN) used 6.9 vCPU-minutes.", "Of these, the runs added for the analysis of the Fermi level (methods run: r²SCAN) used 5.3 vCPU-minutes.", "A calculation may also rest on runs that weren't added for it."]}}